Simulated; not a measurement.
{"material": "amorphous Sb₆₀S₄₀", "nominal_atomic_percent": {"S": 40.0, "Sb": 60.0}, "how_its_cells_were_made": "A learned potential (a NEP) cooled 6 melts of about 100 atoms (starting temperature 1200 K) at 0.7 K/ps, under 0.3 GPa, and another, PET-MAD, annealed them. VASP, in r²SCAN+rVV10 without spin, then relaxed each glass's atoms and volume at 0 K. The melts were cooled under a load, which was chosen to bring six trial glasses near their measured densities. So fast a quench leaves more disorder than a real glass has, and the composition may really crystallise or unmix.", "cell": "Number 6 of 6. One cell's values scatter about the glass's.", "atoms_in_the_cell": {"S": 40, "Sb": 60}, "structure": {"method": "A learned potential's quench, last relaxed in r²SCAN+rVV10 by our DFT code.", "cubic_cell_side_angstrom": 14.295, "positions_angstrom": {"S": [[2.18, 12.65, 7.15], [8.8, 13.78, 10.32], [5.6, 12.59, 4.95], [9.43, 2.56, 13.77], [2.49, 0.85, 13.09], [6.62, 4.88, 4.08], [13.14, 12.69, 5.71], [3.77, 0.6, 9.83], [5.72, 9.52, 3.13], [3.23, 3.95, 6.58], [9.02, 6.27, 11.74], [1.35, 10.29, 12.01], [3.87, 7.18, 5.19], [0.91, 3.54, 9.53], [1.44, 6.75, 11.1], [3.82, 10.84, 9.54], [6.34, 11.78, 12.52], [7.6, 12.12, 1.65], [10.88, 13.13, 2.72], [13.42, 1.69, 6.95], [6.58, 1.63, 7.7], [4.87, 7.76, 8.49], [1.06, 6.73, 7.5], [3.15, 6.8, 0.07], [13.56, 6.71, 1.59], [0.55, 2.62, 4.07], [7.06, 6.71, 0.95], [2.08, 10.96, 4.15], [13.85, 11.62, 9.06], [13.93, 13.97, 2.01], [10.07, 11.47, 12.77], [7.4, 5.3, 9.07], [9.77, 2.32, 3.16], [12.26, 5.38, 12.65], [12.48, 3.51, 1.61], [6.16, 0.69, 12.26], [4.94, 5.85, 11.67], [3.01, 0.35, 2.42], [3.56, 10.54, 0.36], [10.34, 8.3, 0.06]], "Sb": [[12.3, 8.87, 11.1], [1.15, 13.15, 4.91], [13.91, 4.82, 0.07], [4.96, 3.5, 0.07], [4.45, 1.94, 3.72], [9.91, 6.36, 4.89], [4.6, 0.07, 7.55], [9.81, 0.0, 6.57], [0.04, 8.42, 14.26], [0.81, 13.56, 9.96], [2.47, 8.75, 1.51], [11.36, 2.63, 10.36], [7.81, 7.98, 5.99], [11.91, 0.24, 4.53], [6.83, 2.97, 11.57], [13.37, 13.26, 12.21], [11.51, 11.63, 10.53], [2.91, 12.17, 11.44], [12.65, 7.42, 4.74], [2.76, 3.26, 12.48], [3.24, 4.11, 2.28], [5.16, 11.82, 2.5], [6.55, 9.46, 13.25], [5.85, 11.99, 8.72], [1.9, 5.7, 5.42], [8.39, 5.07, 2.26], [5.48, 10.51, 6.25], [8.28, 13.35, 12.76], [13.07, 4.76, 9.34], [7.93, 2.27, 1.44], [11.0, 7.4, 8.95], [11.98, 0.48, 8.52], [1.04, 1.74, 1.8], [10.1, 5.86, 13.83], [2.56, 10.28, 6.54], [10.64, 10.86, 7.03], [9.29, 9.03, 12.21], [3.46, 7.79, 12.15], [2.31, 1.82, 5.64], [6.54, 7.2, 10.31], [8.75, 12.68, 3.83], [8.74, 9.15, 8.44], [9.81, 10.0, 4.39], [12.76, 4.01, 6.57], [0.57, 9.4, 9.78], [2.45, 5.48, 9.17], [9.91, 4.23, 6.86], [4.67, 0.59, 0.01], [11.49, 1.54, 0.46], [5.91, 5.99, 7.08], [13.18, 1.81, 12.42], [12.6, 10.12, 3.64], [0.51, 12.35, 0.33], [4.95, 6.39, 2.98], [12.52, 10.48, 0.74], [12.74, 8.89, 7.2], [7.71, 9.21, 1.62], [8.35, 1.75, 9.45], [8.44, 2.23, 5.29], [4.39, 2.98, 10.06]]}}, "density": {"method": "The volume that VASP's r²SCAN+rVV10 gave after the learned potential's quench.", "known_error": "It was about 4% under the measured density in 32 chalcogenide glasses and films.", "g_per_cm3": 4.88}, "thermal_conductivity": {"method": "Calculated by the harmonic theory of Allen and Feldman, in r²SCAN+rVV10 without spin, by our plane-wave PAW DFT code. That relaxed the cell's atoms again at its volume, to 0.003 eV/Å, and found its force constants by perturbation theory, at 300 eV and Γ. They were interpolated to 4×4×4 wavevectors, with the long-ranged forces of the Born charges. A mode's diffusivity sums its couplings to the others by the heat flux, and we gave that sum's delta function a Gaussian's standard deviation of 0.43 meV, which is four spacings of the lower half of the modes. The modes have Bose–Einstein statistics, and the structure is frozen at every temperature. Anharmonicity, the long free paths of sound waves, any electrons' heat and a film's interfaces are left out.", "known_error": "It usually reads low, and it failed its check on changes. For about 35 chalcogenide glasses and films at room temperature, it gave a median of about 0.75 of the measured value, and 0.6 to 1.15 for eight in ten. Most bulk selenides read about 0.7, as did Ge₂Sb₂Te₅, the best-measured film, while one laboratory's films and two Te-rich glasses mostly read high. It followed the changes among bulk Ge–Ga–Se glasses, but among like tellurides it did worse than assuming none. Other temperatures are unchecked, and many such glasses soften or crystallise below 600 K.", "at_300_k_w_per_m_k": 0.167, "along_x_y_and_z_at_300_k_w_per_m_k": [0.167, 0.168, 0.166], "by_temperature_w_per_m_k": {"100 K": 0.144, "150 K": 0.156, "200 K": 0.162, "250 K": 0.165, "300 K": 0.167, "400 K": 0.169, "500 K": 0.17, "600 K": 0.17}}, "dielectric_response": {"method": "Perturbation theory in r²SCAN+rVV10 by our DFT code, on one shifted k-point, with the ions' part from the harmonic modes at Γ. One soft mode can dominate that part in a cell.", "known_error": "These weren't checked against measurements, and defect levels in a quenched cell's gap can inflate them. In 99 chalcogenide cells the electronic constant was a median 6% above that of a method in VASP, and the static one 9%. In this cell, the program warned that the k-points may be too few for this response.", "electronic_dielectric_constant": 14.3, "static_dielectric_constant": 25.3, "mean_born_charges_e": {"S": -2.49, "Sb": 1.66}}, "run_times": ["r²SCAN+rVV10 relaxation, perturbation theory with a field and Allen–Feldman sums in our DFT code (100 atoms): 700 s on 16 vCPUs (AMD EPYC)."]}